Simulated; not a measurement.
{"formula": "Ca2ThSi8O20", "space_group": "I422", "property": "Bader charges", "method": {"name": "r²SCAN, with Bader's analysis of the density", "program": "our DFT code", "known_error": "In our tests on over 100 crystals, our DFT code's and VASP's mean charges of an element differed by 0.01 e in the median, and by about 0.3 e at most, in perchlorates, where our DFT code's match a calculation with all the electrons."}, "notes": ["Sites are numbered by element in the order of the structure's list, and are given only where an element's atoms differ by 0.05 e or more.", "A Bader charge is not an oxidation state: in a salt it's usually smaller, and in an alloy it also counts how the atoms share the space.", "Our own script averages the atoms' charges, and gives any maximum of the density on a bond between two like atoms of a non-metal or metalloid to those atoms.", "The values leave out spin–orbit coupling.", "The remaining notes are on the crystal's structure and ground state.", "The gap in r²SCAN is typically 20 to 30% too narrow, by our tests."], "values": {"mean_charges_e": {"Ca": 1.64, "Th": 2.97, "Si": 3.35, "O": -1.65}, "charges_of_unlike_sites_e": {"O1": -1.7, "O2": -1.7, "O3": -1.59}, "mean_basin_volumes_Å3": {"Ca": 12.1, "Th": 17.0, "Si": 2.8, "O": 17.4}}, "structure": {"cell": {"a": 7.478, "c": 15.041}, "sites": [["Ca", "4c", 0, 0.5, 0], ["Th", "2a", 0, 0, 0], ["Si", "16k", 0.1674, 0.2479, 0.6474], ["O", "8j", 0.2037, 0.7037, 0.25], ["O", "16k", 0.0485, 0.2463, 0.3733], ["O", "16k", 0.106, 0.2569, 0.9193]], "relaxed_in": "r²SCAN", "starting_structure": "a measured one from the Crystallography Open Database"}, "ground_state": {"method": "r²SCAN", "program": "our DFT code", "energy_above_hull_meV_per_atom": 0, "magnetic_order": "none"}, "notes_on_the_results": {"notes": ["The basins leave out 2% of the cell, where the density is under 0.001 electrons per bohr³."]}, "run_times": {"this_property": ["Our DFT code, r²SCAN single point with Bader charges (31 atoms, 5×5×5 k-mesh): 18 s on 16 vCPUs (AMD EPYC)."]}}